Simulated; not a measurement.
{"formula": "Zn3BeSe4", "space_group": "I-42m", "property": "point defect", "of": {"defect": "Be vacancy"}, "method": {"name": "r²SCAN supercell at one k-point, searched from several starting structures in PBEsol, corrected for its size, and set against HSE06's band edges", "program": "VASP 6.6.1, with our DFT code for the band edges and the permittivity, and pydefect 0.10.1 for the correction", "known_error": "This sort of defect wasn't checked systematically, but donors' levels deeper than 0.1 eV were 0.4 eV from measured ones on average, and anion vacancies' 0.6 eV, and localised holes were up to 0.8 eV too deep; formation energies were 0.5 eV off for Schottky and Frenkel pairs, nearly all in halides, and a like calculation of neutral oxygen vacancies was 0.8 eV off."}, "notes": ["Charges from +4 to −2 were calculated, in a supercell of 48 atoms whose images lie 10.4 Å apart. There, at one mean-value k-point, away from Γ, VASP relaxed 35 defect structures with PBEsol, and then, with r²SCAN, the best at each charge that the defect held. A relaxation stops, often at its first step in the second functional, once it is predicted to gain under 4 meV more in the first or 8 meV in the second, and that gain is counted. One that runs out of steps may have up to 50 meV left. The size correction (after Kumagai and Oba) uses a static permittivity of 9.0 to 9.1 by axis.", "At a charge of 0 or above, the vacancy's holes can bond the anions around it in many ways. So further starting structures brought those anions together, or moved one towards the empty site. The most promising new structures, if any, were also relaxed in r²SCAN, and count where it finds them clearly lower. A still lower one isn't ruled out.", "The remaining notes are on the crystal's structure and ground state.", "The gap in r²SCAN is typically 20 to 30% too narrow, by our tests."], "structure": {"cell": {"a": 5.542, "c": 11.049}, "sites": [["Zn", "2a", 0, 0, 0], ["Zn", "4d", 0, 0.5, 0.25], ["Be", "2b", 0, 0, 0.5], ["Se", "8i", 0.2342, 0.2342, 0.3815]], "relaxed_in": "r²SCAN", "starting_structure": "a calculated one from the Alexandria database"}, "values": {"host_band_gap_eV": 2.98, "stable_charges": null, "transition_levels": [{"charges": "+3/+2", "above_valence_band_eV": null, "below_conduction_band_eV": null}, {"charges": "+2/+1", "above_valence_band_eV": null, "below_conduction_band_eV": null}, {"charges": "+1/0", "above_valence_band_eV": null, "below_conduction_band_eV": null}, {"charges": "0/-1", "above_valence_band_eV": null, "below_conduction_band_eV": null}, {"charges": "-1/-2", "above_valence_band_eV": 1.01, "below_conduction_band_eV": 1.97, "kind": "hole localised at the defect"}], "formation_energy_with_fermi_level_at_valence_band_top_eV": {"+4": 2.77, "+3": 2.09, "+2": null, "+1": null, "0": 2.15, "-1": 2.57, "-2": 3.58}, "formation_energy_with_fermi_level_in_mid_gap_eV": 0.6, "growth_for_these_energies": {"favours_the_defect": "most", "chemical_potentials_from_elements_at_0_K_eV": {"Be": -1.88}, "in_equilibrium_with": ["the phases into which the crystal would decompose, in its place", "elemental Se", "solid BeSe from the Materials Project"]}, "opposite_growth": {"chemical_potentials_from_elements_at_0_K_eV": {"Be": -0.18}, "in_equilibrium_with": ["the phases into which the crystal would decompose, in its place", "elemental Zn", "solid BeSe from the Materials Project", "solid ZnSe from the Materials Project"], "adds_to_formation_energy_eV": 1.7}, "unpaired_electrons": {"+3": 1, "0": 0, "-1": 1, "-2": 0}, "capture_of_a_carrier": {"charge_before": -1, "captures": "electron", "zero_phonon_line_eV": 1.97, "relaxation_energy_eV": 0.34, "mean_phonon_energy_meV": 20, "huang_rhys_factor": 17.1, "classical_barrier_to_nonradiative_capture_eV": 1.96, "emission_peak_if_radiative_eV": 1.63, "emission_width_at_300_K_eV": 0.32}}, "ground_state": {"method": "r²SCAN", "program": "our DFT code", "energy_above_hull_meV_per_atom": 10, "magnetic_order": "none"}, "notes_on_the_results": {"notes": ["Aligned by the mean electrostatic potential, HSE06's valence-band top lies 0.33 eV below r²SCAN's, and its conduction-band bottom 0.18 eV above r²SCAN's, whose gap is 2.47 eV with the supercell's settings. Unless it is said below, a deep level stays put while those edges move, so its depth changes by that edge's shift.", "The level (+2/+1) isn't given: a further electron may well be held like the one before it, but this method can't show how deeply. The charge of 0 may not be stable at all, since the state at a charge of +1 may lie lower. The level (0/−1) isn't settled, since if the localised hole comes out too deep, it comes out too near the valence band. The crossing (0/−2) doesn't depend on that, and lies 0.72 eV above the valence-band top. At the level (−1/−2) the hole is localised on a single Se (one with 3 Zn neighbours). Its energy is taken from the orbital that it empties, in the distorted cell with that orbital filled, since r²SCAN would spread it out, and moves with the valence-band top from r²SCAN to HSE06.", "At a charge of −2, its 4 nearest Se (at first 2.25 Å away) move by under 0.05 Å on average. At a charge of 0, its 4 nearest Se (at first 2.25 Å away) move by up to 0.4 Å inwards, and two Se have formed a bond of 2.43 Å. At a charge of +3, with one unpaired electron and 84% of the atoms' spin on four Se, one Se atom nearby moves 2.4 Å, into the empty site, and then has 3 Se at 2.47 to 2.51 Å. At a charge of −1 the defect has the localised hole. 55% of its orbital is on one Se. The Se's 3 bonds to Zn, of 2.37 Å, lengthen by 0.06 Å. The Se moves 0.26 Å relative to those neighbours.", "These energies put the crystal 10 meV per atom above its competing phases of other formulas, which is within the functional's error, so it is taken as level with them, which narrows the chemical potentials' range or fixes them.", "At a charge of −1 the defect can capture an electron from the conduction-band bottom, which frees 1.97 eV. The atoms then move, by 3.6 amu^½ Å in mass-weighted distance, and give 0.34 eV to phonons, so the emission peaks at 1.63 eV. Of that relaxation, 0.08 eV is the correction for the cell's size, mostly for the ions' polarisation beyond it. The motion and its forces are only those within the cell. By the forces that set off that motion, the phonons' mean energy is 20 meV, and so the Huang–Rhys factor is 17. That makes the band 0.19 eV wide at half its height in the cold, and 0.32 eV at 300 K. The two states' parabolas cross 2.0 eV up, which is the classical barrier to capture without light. Any error in HSE06's gap passes into these energies. Stiff modes rule the phonons' mean energy, so the Huang–Rhys factor is a lower bound. In our tests in GaN, this method's emission peaks were 0.15 to 0.9 eV too low.", "These further numbers aren't settled. States at a charge of +2 and +1 aren't counted, since this method can't put a further, loosely held hole on the same footing as the trapped first one. If they are counted, then by r²SCAN's own states, at +4, +3, +2, +1, 0, −1 and −2, without the trapped one, (+3/+2) lies 0.18 eV inside the valence band, (+2/0) lies 0.12 eV above the valence-band top and the metastable (+2/+1) lies 0.23 eV above the valence-band top. A carrier in a wide orbital is counted from its band edge there, and moves with it from r²SCAN to HSE06. The energy of so spread a hole depends on the cell. At its one k-point, the perfect crystal's highest filled level lies 0.13 eV below the valence-band top.", "There is only a bound on the energy at a charge of +2 and +1, so the levels on either side aren't settled.", "These numbers aren't settled, and are only for information. The charges that came out stable are +3, 0, −1 and −2. With the Fermi level at the valence-band top, the formation energy came out at 4.82 eV or less at a charge of +2 and 7.69 eV or less at +1. A bound isn't a run's energy, but that of the next charge with a weakly bound carrier added. Counted from the valence-band top, the runs put the level (+3/0) at 0.02 eV and the level (0/−1) at 0.42 eV.", "With the Fermi level less than 1.19 eV below the conduction-band bottom its energy is below zero, so it would form until it had pushed the Fermi level back.", "The size correction reaches 2.7 eV, so the energy at a charge of +4 is less sure. The charge −1 is stable by only 0.30 eV, which is within this method's error, so it may not be stable at all. At a charge of +3 it has in effect become Se on Be's site beside a vacancy of Se. No barrier to that change was calculated, so a plain vacancy may persist, with other levels. Only the nearest neighbours are listed, so longer bonds may be left out. HSE06 often makes so wide a gap too narrow, by a few tenths of an eV or, in the widest, by over 2 eV, so levels may lie further from one edge or both than is given, and one just inside the true gap may be missed. The edges' error also passes into the formation energies of charged states, and of those with a shallow or localised carrier."]}, "run_times": {"this_property": ["Our DFT code, r²SCAN single point (8 atoms, 75 k-points): 7 s on 4 vCPUs (AMD EPYC).", "Our DFT code, HSE06 single point (8 atoms, 75 k-points): 23 s on 16 vCPUs (AMD EPYC).", "Our DFT code, r²SCAN single point with band energies (8 atoms, 147 k-points, bands at 4 k-points): 8 s on 4 vCPUs (AMD EPYC).", "Our DFT code, r²SCAN DFPT Γ-point phonons, permittivity and Born charges with their ground state (8 atoms, 5×5×5 k-mesh, further k-points of its own for the field's response): 26 s on 16 vCPUs (AMD EPYC).", "pydefect, finite-size charge corrections, 40 runs: 2 to 4 s each on 4 vCPUs (AMD EPYC), summing to 93 s.", "Its runs, timed or not, include those on the perfect crystal, and any on an element, but not those behind its hull of competing phases."]}}